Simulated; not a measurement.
{"formula": "CuMn5S8", "space_group": "F-43m", "property": "magnetic moments under pressure", "method": {"name": "r²SCAN, from cells of slightly less and more volume with the shape and atoms relaxed, at 0 K", "program": "dft", "known_error": "In our tests of r²SCAN on three strongly magnetic metals, the net moment's fall with pressure was within 12% of the measured one in two of them, but three times too small in YFe₂, and in 29 crystals whose d ln m/d ln V was 1 or more, another meta-GGA found no magnetic order in half, and typically differed by a factor of two in the rest."}, "notes": ["r²SCAN can give V, Cr or Mn moments that are too large, or that the real metal lacks, and may then make it far too soft. In one test, on ten metals in which a third or more of the atoms were of those elements and had at least 1 μB, three bulk moduli were 24 to 43% below the measured ones, and the rest within 18%.", "The remaining notes are on the crystal's structure and ground state.", "Without a U, r²SCAN can turn an insulating sulfide or selenide with moments into a metal, as r²SCAN did GaV₄S₈ in our tests, though most such metals had no gap in HSE06 either.", "r²SCAN can give a metal moments that are too large, or that the real one lacks, and can choose the wrong order.", "r²SCAN's large moments on Mn made several metals' volumes over 5% too large in our tests."], "caution": "The crystal's structure or ground state is in some doubt; see the notes after the results.", "values": {"log_moment_slope_with_log_volume": 0.64, "hydrostatic_bulk_modulus_GPa": 77.4}, "structure": {"cell": {"a": 10.024}, "sites": [["Cu", "4a", 0, 0, 0], ["Mn", "4c", 0.25, 0.25, 0.25], ["Mn", "16e", 0.6257, 0.6257, 0.6257], ["S", "16e", 0.3845, 0.3845, 0.3845], ["S", "16e", 0.8681, 0.8681, 0.8681]], "relaxed_in": "r²SCAN", "starting_structure": "a calculated one from the Open Quantum Materials Database"}, "ground_state": {"method": "r²SCAN", "program": "dft", "energy_above_hull_meV_per_atom": 19, "magnetic_order": "ferrimagnetic"}, "notes_on_the_results": {"notes": ["With 2% less and more volume (steps of 0.02 in ln V), and the shape and atoms relaxed, in the same magnetic order, the pressure changes by +1.61 and −1.49 GPa, which is a bulk modulus of 77.4 GPa.", "The integral of the spin density's size, which is 1.52 μB per atom, changes by −1.30% when squeezed and by +1.26% when stretched, so d ln m/d ln V is 0.64. The net moment doesn't change.", "The remaining notes are on the crystal's structure and ground state.", "Against the structure on which the magnetic orders were first compared, the lowest one's relaxation shifts atoms by up to 0.04 Å.", "The Mn ions lie on a symmetry axis and, by a rough count from the net moment, may have their d level partly filled, and no run started from a Jahn–Teller distortion that alternates from ion to ion. So r²SCAN could have missed a gap that needs such a distortion, or an order of the orbitals or charges."]}, "run_times": {"this_property": ["r²SCAN relaxation in a fixed cell, 3 runs (14 atoms, 7×7×7 k-mesh, spin-polarised, 3 steps): 18 to 24 s each on 16 vCPUs (AMD EPYC), summing to 63 s."]}}